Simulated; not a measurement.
{"formula": "LiSrAlF6", "space_group": "P-31c", "property": "lattice thermal conductivity", "of": {"temperature_K": 300}, "method": {"name": "the phonons' Boltzmann equation with three-phonon, four-phonon and isotope scattering, and wave-like tunnelling between branches, on forces from r²SCAN", "program": "The DFT code, phono3py 4.13 and FourPhonon 1.3, with our own scripts for the force constants", "known_error": "In our test of r²SCAN near 300 K on 7 crystals with such strongly damped phonons, it was typically a factor of 1.4 from the measured value, and mostly too low."}, "notes": ["The crystal is taken as perfectly ordered, and any mixing of its elements on one kind of site, as in a solid solution, would usually lower the conductivity, and greatly if their masses differ widely.", "The conductivity is a mean over directions, for the perfect lattice as it is at 0 K, whether or not that survives to this temperature.", "The force constants were fitted to the forces in 78 randomly displaced supercells, with Born charges found by perturbation theory with r²SCAN.", "The strongest bonds set the cubic forces' share, which says little of a loosely held atom.", "The carriers' medians are weighted by the heat that each mode carries, and that of the free path needn't be the product of the other two. These medians follow whichever modes still carry the heat, so more scattering can raise them.", "Branches are counted from the lowest at each wavevector.", "The phonons' mesh has 405 wavevectors, and a listed mode's share of the heat is that of all its equivalent wavevectors together. The modes nearest Γ also stand for the longer waves that the mesh misses, so their shares, and those of the lowest frequencies, depend on the mesh.", "Tunnelling between branches is in the conductivity, and is left out of the shares of the heat and of the medians.", "Wavevectors q are in the reciprocal axes of the conventional cell.", "The remaining notes are on the crystal's structure and ground state.", "The gap of a halide in r²SCAN is typically 25 to 35% too narrow, by our tests."], "caution": "Some of these results are doubtful; see the notes after them.", "structure": {"cell": {"a": 5.06, "c": 10.293}, "sites": [["Li", "2c", "1/3", "2/3", 0.25], ["Sr", "2b", 0, 0, 0], ["Al", "2d", "2/3", "1/3", 0.25], ["F", "12i", 0.029, 0.3862, 0.6491]], "relaxed_in": "r²SCAN", "starting_structure": "a calculated one from the Materials Project"}, "values": {"conductivity_W_per_m_K": 2.4, "conductivity_by_axis_W_per_m_K": {"a": 2.3, "b": 2.3, "c": 2.5}, "isotopically_pure_conductivity_W_per_m_K": 2.4, "conductivity_in_100_nm_grains_W_per_m_K": 2.0, "conductivity_by_axis_within_one_100_nm_grain_W_per_m_K": {"a": 1.9, "b": 1.9, "c": 2.1}, "frequency_below_which_heat_is_carried_in_100_nm_grains_cm-1": {"50%": 60, "90%": 163}, "percent_of_heat_by_the_lowest_three_branches_in_100_nm_grains": 64, "lattice_thermal_diffusivity_mm2_per_s": 0.9, "isochoric_heat_capacity_MJ_per_m3_K": 2.65, "heat_carriers": {"median_free_path_nm": 17, "median_speed_km_per_s": 3.5, "median_lifetime_ps": 4.6, "percent_of_heat_capacity_that_carries_half_the_heat": 0.48}, "frequency_below_which_heat_is_carried_cm-1": {"50%": 48, "90%": 131}, "percent_of_heat_by_frequency_cm-1": {"0 to 50": 51, "50 to 100": 33, "100 to 150": 7, "150 to 200": 2, "200 to 250": 1, "250 to 300": 0, "over 300": 5}, "percent_of_heat_by_branch": {"1": 19, "2": 30, "3": 22, "4": 4, "5": 5, "6": 2, "7 to 54": 17}, "modes_that_carry_the_most_heat": [{"branch": 2, "at": "q = (1/9, 0, 1/5)", "equivalent_wavevectors": 12, "frequency_cm-1": 32, "speed_km_per_s": 4.2, "lifetime_ps": 13, "percent_of_heat": 10.3}, {"branch": 3, "at": "q = (1/9, 0, 0)", "equivalent_wavevectors": 6, "frequency_cm-1": 46, "speed_km_per_s": 5.3, "lifetime_ps": 11, "percent_of_heat": 8.2}, {"branch": 1, "at": "q = (1/9, 0, 1/5)", "equivalent_wavevectors": 12, "frequency_cm-1": 29, "speed_km_per_s": 3.5, "lifetime_ps": 14, "percent_of_heat": 7.5}, {"branch": 2, "at": "q = (1/9, 0, 0)", "equivalent_wavevectors": 6, "frequency_cm-1": 35, "speed_km_per_s": 4.0, "lifetime_ps": 14, "percent_of_heat": 6.4}, {"branch": 3, "at": "q = (1/9, 0, 1/5)", "equivalent_wavevectors": 12, "frequency_cm-1": 61, "speed_km_per_s": 5.2, "lifetime_ps": 4.6, "percent_of_heat": 5.4}, {"branch": 3, "at": "q = (0, 0, 1/5)", "equivalent_wavevectors": 2, "frequency_cm-1": 35, "speed_km_per_s": 5.3, "lifetime_ps": 18, "percent_of_heat": 3.7}, {"branch": 2, "at": "q = (1/9, 0, 2/5)", "equivalent_wavevectors": 12, "frequency_cm-1": 54, "speed_km_per_s": 3.2, "lifetime_ps": 5.2, "percent_of_heat": 1.9}, {"branch": 2, "at": "q = (1/9, 1/9, 0)", "equivalent_wavevectors": 6, "frequency_cm-1": 44, "speed_km_per_s": 3.5, "lifetime_ps": 7.8, "percent_of_heat": 1.9}], "heat_capacity_weighted_anharmonic_linewidth_percent_of_frequency": 6.0, "cubic_forces_at_classical_thermal_displacements_percent_of_harmonic": 17, "four_phonon_percent_of_heat_carrying_phonons_scattering": 12, "tunnelling_percent_of_conductivity": 21}, "measured": ["Measured: thermal conductivity 3.3 W/(m K) (trigonal, 300 K).", "Measured: thermal conductivity 3.1 W/(m K) (single crystal, along c)."], "ground_state": {"method": "r²SCAN", "program": "dft", "energy_above_hull_meV_per_atom": 0, "magnetic_order": "none"}, "notes_on_the_results": {"notes": ["The conductivity would be 12% higher without four-phonon scattering, and unchanged in the relaxation-time approximation.", "Our own correction for the longest sound waves, which phono3py's mesh samples poorly, gives 14% of the conductivity.", "The grains' walls are taken to scatter every phonon. The conductivity in grains includes 0.51 W/(m K) of tunnelling, which was calculated again with the walls' scattering added to the modes' widths. The values by axis within one grain include tunnelling.", "Tunnelling isn't calculated again for the mean values without four-phonon scattering and with one isotope of each element, but is held at 0.51 W/(m K).", "By the fitted force constants, the lowest optical mode at Γ is 83 cm⁻¹, moving the atoms mostly perpendicular to c, with 83% of its kinetic energy on F and 14% on Al; and the lowest mode of the waves that double the cell, at M, is 24 cm⁻¹, moving the atoms mostly perpendicular to c, with 49% of its kinetic energy on F and 44% on Sr. Under 40 cm⁻¹ the fit can be off by tens of cm⁻¹, and can hide a weak instability. A mode can be low because its atoms are heavy, so these shares needn't show which atom is held most loosely.", "At 300 K its phonons are strongly damped. Heat then also shifts their frequencies, which is left out, and can change the value by a third or more.", "A separate calculation of its harmonic spectrum, by frozen waves, found no imaginary mode at its own wavevectors.", "The remaining notes are on the crystal's structure and ground state.", "The crystal's relaxation began in space group P2_1/c with 36 atoms in the primitive cell, and ended within 0.03 Å of the higher symmetry of space group P-31c."]}, "run_times": {"this_property": ["Drawing of randomly displaced supercells: 2 s on 4 vCPUs (AMD EPYC).", "r²SCAN single point, 76 runs: from 5 s (72 atoms, 6 k-points) to 18 s (90 atoms, 6 k-points) on 16 vCPUs, summing to 12 min.", "r²SCAN single point, 6 runs (54 atoms, 6 k-points): 23 to 34 s each on 4 vCPUs (Intel Xeon), summing to 3.0 min.", "r²SCAN DFPT permittivity and Born charges with their ground state (18 atoms, 48 k-points, further k-points of its own for the field's response): 11 s on 16 vCPUs (AMD EPYC).", "phono3py and FourPhonon, phonon Boltzmann transport with three-phonon scattering and randomly sampled four-phonon processes, after a fit of force constants to given forces (18 atoms, 405 three-phonon q-points): 7.7 min on 16 vCPUs (AMD EPYC).", "Together these used 5.6 vCPU-hours."]}}